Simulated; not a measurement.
{"formula": "PtSi", "space_group": "Pnma", "property": "shifts of the vibrations at Γ with pressure", "method": {"name": "harmonic modes at Γ, from force constants by perturbation theory in r²SCAN, in cells with 2% less and more volume, with the shape and atoms relaxed", "program": "The DFT code, with our own scripts for the modes and their slopes", "known_error": "In our only test on a metal, Sb, the slope was nearly twice the measured one, while in 14 insulators without moments, half of 62 measured slopes, all under 10 cm⁻¹ per GPa, were met within 0.4."}, "notes": ["A Grüneisen parameter is −d ln ν/d ln V, and a slope is that times the frequency over the bulk modulus, both at zero pressure and 0 K.", "A line whose frequency is imaginary or zero is given no shift.", "In our tests, two codes' Grüneisen parameters differed by up to 0.15 for lines above 170 cm⁻¹, and mostly by up to 0.4 for those from 90 to 150, and none under 90 was compared. For a line near 90 cm⁻¹ that pressure softens fast, they were −5.9 and −4.4.", "A negative frequency is an imaginary one.", "The k-points can move a metal's low modes far: in our tests a denser mesh raised one by half in one metal, and made a large imaginary one real in another.", "The values leave out spin–orbit coupling."], "caution": "Some of these results are doubtful; see the notes after them.", "values": {"highest_mode_slope_cm-1_per_GPa": 2.4, "highest_mode_gruneisen_parameter": 1.09, "least_gruneisen_parameter_of_modes_from_50_cm-1": 1.0, "modes": [{"frequency_cm-1": -29, "symmetry": "Au", "allowed_in": "neither Raman nor infrared", "gruneisen_parameter": null, "slope_cm-1_per_GPa": null, "kinetic_energy_and_motion": "Pt 96%"}, {"frequency_cm-1": 69, "symmetry": "B3g", "allowed_in": "Raman", "gruneisen_parameter": 6.2, "slope_cm-1_per_GPa": 2.3, "kinetic_energy_and_motion": "Pt 94%"}, {"frequency_cm-1": 81, "symmetry": "Ag", "allowed_in": "Raman", "gruneisen_parameter": 2.0, "slope_cm-1_per_GPa": 0.9, "kinetic_energy_and_motion": "Pt 100%"}, {"frequency_cm-1": 139, "symmetry": "Ag", "allowed_in": "Raman", "gruneisen_parameter": 2.0, "slope_cm-1_per_GPa": 1.5, "kinetic_energy_and_motion": "Pt 96%"}, {"frequency_cm-1": 254, "symmetry": "Ag", "allowed_in": "Raman", "gruneisen_parameter": 2.9, "slope_cm-1_per_GPa": 3.9, "kinetic_energy_and_motion": "Si 98%; stretches Pt–Si"}, {"frequency_cm-1": 303, "symmetry": "B2g", "allowed_in": "Raman", "gruneisen_parameter": 2.04, "slope_cm-1_per_GPa": 3.3, "kinetic_energy_and_motion": "Si 98%; stretches Pt–Si"}, {"frequency_cm-1": 305, "symmetry": "B3g", "allowed_in": "Raman", "gruneisen_parameter": 1.79, "slope_cm-1_per_GPa": 2.9, "kinetic_energy_and_motion": "Si 94%; stretches Pt–Si"}, {"frequency_cm-1": 354, "symmetry": "Ag", "allowed_in": "Raman", "gruneisen_parameter": 1.1, "slope_cm-1_per_GPa": 2.1, "kinetic_energy_and_motion": "Si 97%; stretches Pt–Si"}, {"frequency_cm-1": 409, "symmetry": "B2g", "allowed_in": "Raman", "gruneisen_parameter": 1.0, "slope_cm-1_per_GPa": 2.2, "kinetic_energy_and_motion": "Si 97%; stretches Pt–Si"}, {"frequency_cm-1": 411, "symmetry": "B3u", "allowed_in": "infrared", "gruneisen_parameter": 1.09, "slope_cm-1_per_GPa": 2.4, "kinetic_energy_and_motion": "Si 98%; stretches Pt–Si"}], "other_modes_as_cm-1_and_gruneisen_parameter": [[75, 2.0], [92, 1.4], [147, 2.3], [157, 2.0], [157, 2.0], [212, 3.12], [220, 2.83], [268, 1.84], [287, 1.65], [290, 1.88], [360, 1.3]], "bulk_modulus_GPa": 188, "percent_change_of_axes_for_1_percent_of_volume": {"a": 0.39, "b": 0.33, "c": 0.28}}, "structure": {"cell": {"a": 5.614, "b": 3.609, "c": 5.955}, "sites": [["Pt", "4c", 0.0065, 0.25, 0.194], ["Si", "4c", 0.3219, 0.25, 0.9176]], "relaxed_in": "r²SCAN", "starting_structure": "a measured one from the Crystallography Open Database"}, "ground_state": {"method": "r²SCAN", "program": "dft", "energy_above_hull_meV_per_atom": 0, "magnetic_order": "none"}, "notes_on_the_results": {"notes": ["If it's really a metal, free electrons largely hide the infrared lines.", "The lowest frequency is too near zero to tell whether the crystal would distort, since for such a vibration a real one under 35 cm⁻¹ can't be told from an imaginary one.", "Its harmonic spectrum, by frozen waves, has a mode of 29i cm⁻¹ at Γ, so the crystal may distort at 0 K, and all of this is for the undistorted structure."]}, "run_times": {"this_property": ["r²SCAN relaxation in a fixed cell, 6 runs (8 atoms, 756 k-points): from 6 s (1 step) to 73 s (5 steps) on 16 vCPUs (AMD EPYC), summing to 2.3 min.", "r²SCAN DFPT Γ-point phonons with their ground state, 3 runs (8 atoms, 756 k-points): 3.1 to 8.3 min each on 16 vCPUs, summing to 15 min.", "Together these used 4.5 vCPU-hours."]}}